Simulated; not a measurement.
{"formula": "Ba2AgAu4In3", "space_group": "P-4m2", "property": "orbital make-up of the electronic states", "method": {"name": "r²SCAN, with Löwdin's projections of the states", "program": "our DFT code", "known_error": "In our tests on 61 crystals, our DFT code and VASP agreed within 0.05 eV on a centre and 1 point on a share nine times in ten, but another choice of orbitals often changes a share by 10 to 60% of itself, and typically moves a centre by 0.1 eV, or by 0.3 for an early metal's d and 0.7 for a metal's p."}, "notes": ["Our DFT code projects the states on free atoms' orbitals, made orthogonal by Löwdin's method, and our own script averages over energy, so counts and shares are approximate.", "A shell's centre is the mean energy of the middle 80% of its filled states, over all its element's atoms, and its marks are the means around their 10% and 90% points. Its count includes its share of the bonds, so a formally empty shell has one too.", "Energies are from the Fermi level, and states are counted down to −12 eV, or −17 for Ba 5p, In 5s and In 5p. A shell may have gaps between its marks, so its centre is a mean and needn't be a level. Weight in a distant band can pull a mark far out, and the centre too.", "Densities of states are of both spins, and are converged to about 5%, except beside narrow peaks and in dips. Those at the Fermi level are averaged over about 0.1 eV, so beside a steep edge they take in its tail.", "The rest of the states lies in shells that aren't named, such as most elements' outer s, or in no orbital, as between the atoms. Most metals' empty p shells aren't projected on, so their neighbours' counts and shares take in part of that weight.", "The empty d shell of Ba is projected on for the shares, and not for the counts.", "The d shell of Ba is wide enough to take in part of the neighbours' states, so its weight at the Fermi level can be too high.", "These states are calculated without spin–orbit coupling, which would split Au 5d, Ba 5p and In 5p."], "structure": {"cell": {"a": 4.849, "c": 11.089}, "sites": [["Ba", "2g", 0, 0.5, 0.25], ["Ag", "1a", 0, 0, 0], ["Au", "1c", 0.5, 0.5, 0.5], ["Au", "1d", 0, 0, 0.5], ["Au", "2g", 0, 0.5, 0.8695], ["In", "1b", 0.5, 0.5, 0], ["In", "2g", 0, 0.5, 0.6207]], "relaxed_in": "r²SCAN", "starting_structure": "a calculated one from the Alexandria database"}, "values": {"filled_shells": {"Ba 5p": {"electrons_per_atom": 6.0, "centre_eV": -13.9, "lower_mark_eV": -14.0, "upper_mark_eV": -13.7}, "Ag 4d": {"electrons_per_atom": 9.9, "centre_eV": -4.58, "lower_mark_eV": -5.5, "upper_mark_eV": -3.4}, "Au 5d": {"electrons_per_atom": 9.7, "centre_eV": -4.64, "lower_mark_eV": -5.5, "upper_mark_eV": -3.6}, "In 5s": {"electrons_per_atom": 1.5, "centre_eV": -5.46, "lower_mark_eV": -7.7, "upper_mark_eV": -1.4}, "In 5p": {"electrons_per_atom": 2.5, "centre_eV": -2.66, "lower_mark_eV": -6.2, "upper_mark_eV": -0.3}}, "states_at_the_fermi_level_per_eV_per_atom": 0.5, "mean_states_per_eV_per_atom_in_ranges_from_the_fermi_level": {"−1.5 to 0 eV": 0.39, "−0.3 to 0 eV": 0.47, "0 to 0.3 eV": 0.59, "0 to 1.5 eV": 0.46}, "shares_at_the_fermi_level_percent": {"In 5p": 50, "Ba 5d": 24, "Au 5d": 7, "In 5s": 3, "Ag 4d": 1, "the rest": 14}, "states_at_the_fermi_level_per_eV_per_atom_of_its_element": {"Ba 5d": 0.61, "Ag 4d": 0.04, "Au 5d": 0.083, "In 5s": 0.058, "In 5p": 0.85}}, "ground_state": {"method": "r²SCAN", "program": "our DFT code", "energy_above_hull_meV_per_atom": 35, "magnetic_order": "none"}, "notes_on_the_results": {"notes": ["Within 1.5 eV of the Fermi level the density of states, per eV and atom and averaged over about 0.1 eV, is highest (0.62) at +0.20 eV. Within 1.5 eV of the Fermi level it is lowest (0.22) at the lower end of that range."]}, "run_times": {"this_property": ["Our DFT code, r²SCAN single point with density of states, 2 runs (10 atoms, 256 k-points, 1,176-point k-mesh for the density of states): 44 to 53 s each on 16 vCPUs (AMD EPYC).", "Of these, the runs added for the analysis of the shells (methods run: r²SCAN) used 14 vCPU-minutes.", "Of these, the runs added for the analysis of the Fermi level (methods run: r²SCAN) used 12 vCPU-minutes.", "A calculation may also rest on runs that weren't added for it."]}}